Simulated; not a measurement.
{"formula": "DyPdIn", "space_group": "P-62m", "property": "electron–phonon coupling and superconductivity", "method": {"name": "Harmonic phonons and their coupling to the electrons by linear response in r²SCAN, without spin–orbit coupling, and then the isotropic Eliashberg equations, with an assumed μ* of 0.13, the conventional value (arXiv:cond-mat/9604124), which we take at the phonons' root mean square energy", "program": "our DFT code", "known_error": "In our tests on 39 superconductors it gave 0.3 to 5.5 times the measured transition temperature, and typically 1.3 times, on 20 its λ was typically 1.5 times the value inferred from experiment, and a few metals that hardly superconduct, or don't, got transitions of up to 12 K, but no crystal in those tests has 4f moments."}, "notes": ["The mesh of phonons stands for a supercell 11 Å wide. The electrons' smearing of 0.4 eV, with which the phonons were calculated, can hide a weak charge-density wave. For the sums over the Fermi surface, the phonons and their coupling were interpolated onto a much denser mesh.", "Our own script gets the gap at 0 K, which is Δ and not 2Δ, from the isotropic transition by Mitrović's fit, the coherence length from that gap, and the penetration depth from λ and the plasma energy, as means over directions for a crystal without defects.", "The remaining notes are on the crystal's structure and ground state.", "Dy is calculated as trivalent, with its 4f electrons held in the core, so their moment and levels are left out. Its PAW file is pslibrary's, regenerated with an added f projector that was set by agreement with VASP."], "caution": "Some of these results are doubtful; see the notes after them.", "values": {"electron_phonon_coupling_lambda": 0.83, "lambda_by_the_element_that_moves": {"Dy": 0.35, "Pd": 0.24, "In": 0.24}, "three_lowest_branches_share_of_lambda_percent": 27, "most_strongly_coupled_share_of_the_zone_that_gives_half_of_lambda_percent": 41, "superconducting_temperature_without_4f_moments_K": 4.3, "superconducting_temperature_at_other_mu_star_without_4f_moments_K": {"0.10": 5.5, "0.16": 3.3}, "superconducting_temperature_anisotropic_without_4f_moments_K": 5.0, "superconducting_temperature_by_mcmillans_formula_without_4f_moments_K": 4.5, "superconducting_temperature_by_allen_and_dynes_formula_without_4f_moments_K": 4.7, "superconducting_gap_without_4f_moments_meV": 0.69, "gap_spread_without_4f_moments_percent": 40, "london_penetration_depth_without_4f_moments_nm": 70, "coherence_length_without_4f_moments_nm": 58, "sommerfeld_coefficient_with_phonon_enhancement_mJ_per_K2_per_mol_of_formula_units": 13, "states_of_both_spins_at_fermi_level_per_eV_per_atom": 0.97, "plasma_energy_eV": 3.8, "root_mean_square_fermi_speed_1e6_m_per_s": 0.35, "coupling_weighted_logarithmic_mean_phonon_energy_meV": 9.5, "coupling_weighted_root_mean_square_phonon_energy_meV": 11, "lambda_times_mean_square_phonon_energy_meV2": 100, "phonon_energy_below_which_half_of_lambda_lies_meV": 10, "highest_phonon_energy_meV": 23}, "structure": {"cell": {"a": 7.681, "c": 3.797}, "sites": [["Dy", "3f", 0.4079, 0, 0], ["Pd", "1a", 0, 0, 0], ["Pd", "2d", "1/3", "2/3", 0.5], ["In", "3g", 0.7403, 0, 0.5]], "relaxed_in": "r²SCAN", "starting_structure": "a calculated one from the Open Quantum Materials Database"}, "ground_state": {"method": "r²SCAN", "program": "our DFT code", "energy_above_hull_meV_per_atom": 0, "magnetic_order_without_4f_moments": "none"}, "notes_on_the_results": {"notes": ["The density of states is averaged over much less than 0.1 eV, and a mean over that range differs from it.", "The anisotropic transition temperature is from equations that let the gap vary over the Fermi surface, and follow the density of states away from the Fermi level. At a quarter of that temperature, the middle 90% of the states at the Fermi level have gaps of 0.59 to 0.91 meV, a spread of 40% of their mean.", "With an eighth of the points on the mesh for the Fermi surface, λ comes out within 1%, and the transition within 0.1 K. The full mesh's density of states is within 3% of the converged one. The phonons' own mesh wasn't refined. At q = (0, 0, 0.5) and q = (0.5, 0, 0.5) in the reciprocal axes of the cell that is given, where a distortion would double the primitive cell, the phonons are merely interpolated, so an instability there could be missed.", "The Fermi level lies on a narrow peak, where the density of states is 53% above its mean over about 0.2 eV either way. The smeared phonons don't feel that peak, and scattering would wash it out, so λ may be too high. Spin fluctuations are left out, and if they are strong here they would lower the transition, or remove it. The 4f moments of Dy, which would break the pairs and could remove any transition, are left out.", "The remaining notes are on the crystal's structure and ground state.", "Learned potentials relaxed some other structures of this formula and put them higher, and DFT didn't calculate them, so one may still be lower."]}, "run_times": {"this_property": ["Our DFT code, r²SCAN single point, 2 runs (9 atoms): 9 s (54 k-points) and 28 s (637 k-points) on 4 vCPUs (AMD EPYC).", "Our DFT code, r²SCAN relaxation (9 atoms, 250 k-points, 7 steps): 34 s on 4 vCPUs (AMD EPYC).", "Our DFT code, r²SCAN relaxation (9 atoms, 637 k-points, 6 steps): 18 s on 16 vCPUs (AMD EPYC).", "Our DFT code, r²SCAN DFPT electron–phonon coupling with its ground state, Boltzmann resistivity and Eliashberg equations (9 atoms, 324 k-points, 12-point q-mesh, 6,144-point fine k- and q-mesh): 16 min on 60 vCPUs (Intel Xeon).", "Together these used 16 vCPU-hours."]}}